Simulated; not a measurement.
{"formula": "NbOBr2", "space_group": "C2", "property": "Pockels effect", "method": {"name": "r²SCAN perturbation theory for χ⁽²⁾, the Raman tensors and the Born charges, and r²SCAN+rVV10 finite displacements for the vibrations at Γ, in a clamped cell at 0 K and at low optical frequency", "program": "The DFT code, with our own scripts for combining those by Veithen, Gonze and Ghosez's formula", "known_error": "In our tests on three crystals whose gaps in r²SCAN are under 1.5 eV, CdSe's r was 0.9 times the measured one, GaAs's 1.4 times, and CuCl's had the wrong sign."}, "notes": ["r is in Voigt's notation, with x along a, y along b and z normal to both. Symmetry gives the entries that aren't listed, and all change sign in the inverted crystal.", "Each largest value is over all polarisations of the light and directions of the field. The field's sense, which isn't given, is the one that makes r positive, and its parts' signs follow that.", "A field E changes the refractive index n by −n³rE/2.", "The electrons' and the ions' parts are given for the six largest entries only."], "caution": "The crystal's structure or ground state is in some doubt; see the notes after the results.", "structure": {"cell": {"a": 13.946, "b": 3.874, "c": 7.015, "beta": 105.41}, "sites": [["Nb", "4c", 0.0004, 0, 0.2858], ["O", "4c", 0.001, 0.5308, 0.2789], ["Br", "4c", 0.1323, 0.0418, 0.0688], ["Br", "4c", 0.1557, 0.0362, 0.584]], "relaxed_in": "r²SCAN+rVV10", "starting_structure": "a calculated one from the Materials Project"}, "values": {"largest_r_pm_per_V": 40.0, "largest_n3r_pm_per_V": 489, "largest_n3r_over_the_permittivity_along_the_field_pm_per_V": 27.8, "of_the_largest_r": {"light_polarised": "along b", "field": "along b", "electrons_part_pm_per_V": 3.62, "ions_part_pm_per_V": 36.4, "clamped_permittivity_along_the_field": 20.5, "vibrations_that_give_most": [{"frequency_cm-1": 508, "part_pm_per_V": 21.7, "kinetic_energy": "91% on O"}, {"frequency_cm-1": 110, "part_pm_per_V": 14.0, "kinetic_energy": "55% on Nb and 42% on Br"}]}, "of_the_largest_n3r_over_the_permittivity": {"light_polarised": "along b", "field": "at θ = 78° from z and φ = 36° from x", "refractive_index": 2.303, "r_pm_per_V": 22.8, "electrons_part_pm_per_V": 2.06, "ions_part_pm_per_V": 20.7, "clamped_permittivity_along_the_field": 10.0, "vibrations_that_give_most": [{"frequency_cm-1": 508, "part_pm_per_V": 12.3, "kinetic_energy": "91% on O"}, {"frequency_cm-1": 110, "part_pm_per_V": 7.95, "kinetic_energy": "55% on Nb and 42% on Br"}]}, "r_pm_per_V": {"r22": -40.0, "r12": -3.94, "r32": -2.73, "r43": -2.32, "r52": -0.59, "r41": 0.46, "r63": 0.45, "r61": -0.36}, "electrons_parts_pm_per_V": {"r22": -3.62, "r12": 0.23, "r32": 0.31, "r43": 0.4, "r52": -0.14, "r41": -0.16}, "ions_parts_pm_per_V": {"r22": -36.4, "r12": -4.16, "r32": -3.04, "r43": -2.72, "r52": -0.44, "r41": 0.61}, "refractive_indices_for_light_polarised": {"at θ = 75° from z and φ = 0° from x": 2.045, "along b": 2.303, "along c": 2.607}}, "ground_state": {"method": "r²SCAN+rVV10", "program": "dft", "energy_above_hull_meV_per_atom": 0, "magnetic_order": "none"}, "notes_on_the_results": {"notes": ["The electrons' response keeps r²SCAN's own gap, which is about 1.1 eV on its k-mesh, though a mesh can miss the band edges. The cell is clamped, as above its acoustic resonances, so the part that a piezoelectric strain adds is left out.", "The product n³r is largest for about the same light and field as r.", "The remaining notes are on the crystal's structure and ground state.", "At its size, the gap in r²SCAN+rVV10 is typically 20 to 40% too narrow, by our tests, and can be under half the real one."]}, "run_times": {"this_property": ["r²SCAN DFPT Raman tensors and χ⁽²⁾ with their ground state (8 atoms, 144 k-points, 405-point k-mesh for the density and further k-points of its own for the field's response): 50 s on 16 vCPUs (AMD EPYC).", "r²SCAN+rVV10 finite-difference Γ-point phonons with their ground state (8 atoms, 135 k-points): 74 s on 16 vCPUs (AMD EPYC).", "r²SCAN DFPT permittivity and Born charges with their ground state (8 atoms, 135 k-points, further k-points of its own for the field's response): 33 s on 16 vCPUs (AMD EPYC).", "Together these used 42 vCPU-minutes."]}}